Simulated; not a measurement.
{"property": "adsorption energy", "adsorbate": "Cl", "adsorbate_name": "chlorine atom", "adsorbate_formula": "Cl", "surface": "TiN(111), with a full layer of O in the places of the next N, and H on one O in three", "series": ["Adsorption of single atoms on TiN(111), with a full layer of O in the places of the next N, and H on one O in three, changing the element", "Adsorption of Cl on the metals, nitrides and oxides that meet in selective deposition, changing the surface", "Adsorption of Cl on TiN(111), changing how the surface is ended"], "definition": "The energy of the slab with one adsorbate, less those of the relaxed clean slab and the free adsorbate, so that a negative one means binding. It has no zero-point, thermal or spin–orbit term.", "method": "Plane-wave PAW DFT, with a dipole correction and Gaussian smearing of 0.2 eV, extrapolated to none. r²SCAN+rVV10 relaxed the slabs at a cutoff of 570 eV with a shifted 2×2 mesh, and their energies are single points with a shifted 3×3 mesh. rev-vdW-DF2, vdW-DF2 and RPBE each relaxed the lowest structure and its references again, with no search of its own (so a looser form may be lower in it) and with the slab scaled to its own lattice, at 510 eV (570 for vdW-DF2). The free adsorbate is in a box, at Γ with 0.01 eV of smearing. The DFT code's cutoffs are the middle of a smooth edge, and its single points have its search for lower electronic states. The slab's runs have no spin, and that with the adsorbate was tested for a magnetic state.", "slab": "The slab was cut from the bulk crystal, with 7 atomic layers, of which 4 are Ti. The lowest 3 are held at the bulk's places. A held layer of O covers its back. Its cell has 48 Ti, 36 N, 24 O and 4 H, and one adsorbate on one side, which is 1.08 per nm².", "search": "The learned potential PET-MAD with D3 and another learned potential proposed poses from 128 starts and 8 further moves. DFT took a few steps in 8 trials, and went on to relax 3. The search didn't look for reactions with the surface or for sites beneath it, which may lie lower. Starts were put in contact, so a barrier may lie between the gas and a structure here.", "known_errors": "This sort of face wasn't checked against measurements. On others r²SCAN+rVV10 mostly bound small adsorbates too strongly, with mean errors of 23% for atoms, radicals and CO on bare metals, 31% for other molecules there and 41% on bare conducting compounds. Against the RPA on its own structures, on Cu, Ru, Mo and TiN, r²SCAN+rVV10 bound molecules more strongly by 0.42 eV on average (44%, in 38 cases), and atoms and radicals by 0.45 eV (12%, in 17). rev-vdW-DF2 did so by 21% and 13%. In 70 random cases, two searches that were at least as thorough as this one differed by over 0.05 eV in five (by up to 1.2 eV, or about 50%), and in a sixth only one of them found a minimum with the molecule whole. So a lower structure is missed in a few per cent or more. In 25 cases, 1.3 to 2 times the area moved the energy by 0.02 eV on average (1%), and 0.19 at most. On ten metallic faces two more held layers moved CO's and O's energies by 0.06 eV on average (2%), and by 0.13 at most.", "notes": ["The full, ordered layer is an idealised ending."], "adsorption_energy_eV": {"r²SCAN+rVV10": -2.82, "rev-vdW-DF2": -2.69, "vdW-DF2": -3.22, "RPBE": -2.74}, "the_same_from_half_of_Cl2_eV": {"r²SCAN+rVV10": -1.52, "rev-vdW-DF2": -1.27, "vdW-DF2": -2.09, "RPBE": -1.45}, "in_r²SCAN+rVV10": {"geometry": {"about": "A bond here is a distance within 0.4 Å of the sum of two covalent radii, or 0.3 Å with H.", "binding": "It is bonded to 1 Ti of the surface. Within the slab 3 Ti–N bonds opened.", "bonds_to_the_surface": {"adsorbate Cl to surface Ti (which had 3 N and 3 O among its neighbours)": {"ang": [2.22], "bond_index_ICOBI": [0.94]}}, "height_of_its_lowest_Cl_over_the_outermost_O_ang": 2.86, "largest_move_in_the_slab_but_for_H_ang": {"Ti": 1.72}, "shortest_distance_to_its_periodic_images_ang": 10.35}, "parts_of_the_energy_eV": {"straining_the_slab": 2.64, "joining_the_two_in_those_shapes": -5.46}, "rVV10's_term_within_the_whole_eV": 0.0, "bader_charges_e": {"net_on_the_adsorbate's_atoms": -0.61, "at_its_closest_bonds_before_and_after": {"surface Ti (which had 3 N and 3 O among its neighbours)": [1.99, 2.15]}}, "work_function_clean_and_covered_eV": [3.53, 3.97], "d_band_centre_of_the_clean_site_from_the_fermi_level_eV": {"Ti": 0.76}, "moments_muB": {"free_adsorbate": 1.0, "clean_slab": 0.0, "slab_with_the_adsorbate": 0.0, "of_which_on_the_adsorbate_by_hirshfeld": 0.0}, "vibrations": {"about": "Harmonic and unscaled. The slab is fixed but for atoms bonded to the adsorbate (unless 6.5 or more times as heavy as their partner), so some modes are partly the slab's. The zero-point change is with all of it fixed. The adsorbed list has only modes with over 12% of their kinetic energy on the adsorbate. Modes against the surface are rough, and those under 100 cm⁻¹ aren't listed.", "adsorbed_per_cm": [463], "change_of_zero_point_energy_on_adsorption_eV": 0.03}, "other_relaxed_structures": [{"binding": "It is bonded to 3 Ti of the surface, in a hollow with no atom of the next layer beneath it. Within the slab 3 Ti–N and 2 Ti–O bonds opened.", "closest_bonds": ["adsorbate Cl to surface Ti (which had 3 N and 3 O among its neighbours), 2.32 Å", "adsorbate Cl to surface Ti (which had 3 N and 3 O among its neighbours), 2.66 Å"], "energy_from_the_same_zero_eV": -2.02}, {"binding": "It has become HCl (with H from the slab, with no bond to the surface). Within the slab 1 O–H bond opened.", "energy_from_the_same_zero_eV": -2.83}], "structure": {"about": "In Å, from the slab's nearest atom, with z along the outward normal.", "cell_ang": [[10.347, 0.0, 0.0], [-5.174, 8.961, 0.0], [0.0, 0.0, 27.0]], "adsorbate": ["Cl -0.02 0.00 2.22"], "nearest_atoms_of_the_slab": ["Ti 0.00 0.00 0.00", "H 2.54 -0.01 0.35", "O -0.83 1.48 -0.58", "O -0.83 -1.48 -0.58", "O 1.93 0.00 -0.41", "H -3.47 -0.01 0.37", "O -3.41 0.00 -0.59", "O 1.79 2.98 -0.70", "O 1.79 -2.98 -0.70", "H -0.79 4.46 0.36", "N 0.94 1.50 -2.93", "N -1.73 0.00 -2.94", "N 0.94 -1.51 -2.93"]}}, "as_the_other_functionals_relaxed_it": {"rev-vdW-DF2": {"lattice_longer_by_percent": 0.1, "bond_from_its_Cl_to_Ti_ang": 2.23}, "vdW-DF2": {"lattice_longer_by_percent": 2.5, "bond_from_its_Cl_to_Ti_ang": 2.26}, "RPBE": {"lattice_longer_by_percent": 1.2, "bond_from_its_Cl_to_Ti_ang": 2.26}}, "orbital_levels_from_the_vacuum_eV": {"about": "An empty level within 1.2 eV of the vacuum is left out.", "r²SCAN+rVV10": {"free_adsorbate": {"highest_filled": -8.41, "lowest_empty": -7.13}}}, "runs_below": "They are those on the slab with its adsorbate, and any that ran out of memory. The references' had like inputs, and are left out with their warnings. The first steps were stopped after six on purpose, which the DFT code can call a failure.", "run_times": ["relaxations with a learned potential, and not DFT (113 atoms): 14 s on one shared H100.", "search for poses with the learned potential PET-MAD-S 1.6.0 and D3 (113 atoms): 351 s on 16 vCPUs (Intel Xeon).", "r²SCAN+rVV10 first steps from several poses in the DFT code, 2 runs (113 atoms): 554 to 706 s each on 8 vCPUs (AMD EPYC).", "r²SCAN+rVV10 relaxation (113 atoms): 425 s on 8 vCPUs (AMD EPYC).", "r²SCAN+rVV10 forces at displaced structures, for vibrations, in the DFT code (113 atoms): 881 s on 8 vCPUs (AMD EPYC).", "r²SCAN+rVV10 single point (113 atoms): 880 s on 16 vCPUs (AMD EPYC).", "r²SCAN+rVV10 single point, 2 runs (113 atoms): 386 to 451 s each on 8 vCPUs (AMD EPYC).", "rev-vdW-DF2 relaxation (113 atoms): 121 s on 8 vCPUs (AMD EPYC).", "rev-vdW-DF2 single point (113 atoms): 116 s on 8 vCPUs (AMD EPYC).", "vdW-DF2 relaxation (113 atoms): 268 s on 8 vCPUs (AMD EPYC).", "vdW-DF2 single point (113 atoms): 98 s on 8 vCPUs (AMD EPYC).", "RPBE relaxation (113 atoms): 117 s on 8 vCPUs (AMD EPYC).", "RPBE single point (113 atoms): 92 s on 8 vCPUs (AMD EPYC)."]}